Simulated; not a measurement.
{"series": "Guests put into the same voids of amorphous Ir₄₅Ta₅₅, in which only the guest changes", "guest": "Y", "host": "amorphous Ir₄₅Ta₅₅", "what": "One extra Y atom, put in turn into each cell's roomiest void and the roomiest that lies 4.5 Å or more from that, and the lowest way that was found out of the place in which it comes to rest. That can be the site of a host atom, which it has pushed away. These are single hops, often uphill or with neighbours moving too, and not a path across the film.", "method": "Plane-wave PAW DFT in our DFT code, in neutral cells at the host's own lattice, with a Gaussian smearing of 0.1 eV and no vibrational terms. r²SCAN relaxed the atoms to about 0.025 eV/Å, and ran climbing-image elastic bands to 0.06, at the one k-point (¼, ¼, ¼) and without the program's default test that a top has only one unstable direction. Its energies are single points with a search for lower electronic states, on a shifted 2×2×2 mesh, with a smooth cutoff centred on 570 eV, and are extrapolated to no smearing. PBEsol and RPBE have the same structures, scaled to the host's volume in that functional, with no relaxation or search of their own, so a very low barrier can come out negative. They start from r²SCAN's state, or for a foreign guest from V to Ni afresh, with a moment on it.", "search": "The learned potential PET-MAD-S 1.6 let the guest fall, up to six times, to any lower state that it found within 2 Å or behind a barrier under 0.3 eV. It then pulled it in up to 16 directions until it rested in a well 2 Å or more away, and relaxed up to six of those paths. r²SCAN ran up to four of the lowest. From r²SCAN's start, another learned potential then made bands to up to 32 points around the guest, and r²SCAN ran up to three of the lowest. Where r²SCAN met a lower start, both searches proposed again from there, for up to six rounds in all. r²SCAN's lowest band from the last start that moves the guest 1.8 Å or more is given, with any that ends in a well preferred. In 1 of the voids a like guest's result pointed to a much lower path or site, so its path, or its whole structure with this guest in its place, was tried too, with more rounds from any lower start. ", "definitions": "The solution energy is the cell's with the guest, less the host's and that of an atom of the guest's element. Where the host relaxed to a lower state once the guest was taken out, that state is the reference (host_settled_by_eV). The barrier is the path's top over its start, and the top over the element is the sum of those two. Any settling of the glass along the path counts in its top and end. An element's reference is its crystal, relaxed in each functional: hexagonal close-packed Y (μB an atom: 0.7 in r²SCAN, though the real metal is no magnet). A rate is (kT/h) exp(−barrier/kT), with that prefactor assumed, for a guest that is already at the start. It ignores the hop back, and so is no rate of diffusion. Neighbours lie within 0.45 Å of the sum of the two covalent radii. Charges and volumes are Bader's, and are null where the program warned of unstable basins at or beside the guest, and for Be, whose charges proved erratic. Moments are Hirshfeld's, and in a host that is otherwise no magnet a small one on the cell alone may be an artefact. atoms_near lists those within 3.6 Å of the guest, by their x, y and z from it in Å. band is at the one k-point, and gives each image's distance of the guest from its start in Å, and its energy in eV. Of the other bands, an unfinished one was usually stopped as too high, so its top is no saddle, and one to no well ends under 0.05 eV below its top. band's_warnings are the program's own codes. estimated_change_at_a_relaxed_volume_eV comes from the pressures and the bulk modulus, and isn't included in any value.", "lab_check": "This missed its check. In 16 scored cases in glasses of metals alone, the main method's mean barrier was on average 48% from the measured activation energy of diffusion (Hahn et al., 1987; Dörner and Mehrer, 1991; Sharma et al., 1994; Faupel et al., 2003; Rigoni et al., 2024), and too low in all, where our mark was 20%. So these single hops' barriers and rates shouldn't be taken for those of long-range diffusion. Changes between guests in one glass were off by a mean of 0.18 eV, or 65% of their measured size, and 8 of the 8 over 0.3 eV had the right sign. Ag's mean barrier in CuZr was 32% over a doubtful measurement that we had set aside beforehand. No solution energy was checked.", "known_errors": "Sites differ, so in nitrides and carbides a case's mean solution energy has a standard error of about 0.24 eV (34% of its typical size), and its mean barrier one of 0.23 eV (18%). In other hosts those are 0.16 eV (26%) and 0.18 eV (16%). A missed path leaves a barrier too high, and a missed site leaves a solution energy too high and usually its barrier too low. A settling of the glass that no run exposed counts as binding, and leaves a solution energy too low. The later rounds of the search lowered the first round's top by over 0.1 eV in 161 of 791 voids. In 5% of hops the motion across the top is chiefly the host's, so the barrier of the guest's own step may differ. In 15 cases, a search twice as hard from another seed moved 90 solution energies by a mean of 0.24 eV (31% of their mean size): 22 down and 14 up by over 0.1 eV, and at worst by 2.0. It moved 88 barriers by a mean of 0.29 eV (22% of their mean size): 22 down and 24 up by over 0.1 eV, and at worst by 2.5. It moved those 15 cases' mean barriers by a mean of 0.16 eV (12% of their mean size). Going from the one k-point to the mesh moved 1309 barriers of voids and vacancies by a mean of 0.05 eV (5% of their mean size), and a 3×3×3 mesh then moved 16 voids' barriers by a mean of 0.02 eV (1% of their mean size). VASP's r²SCAN, on the same structures, differed from 23 barriers by a mean of 0.005 eV (0.5% of their mean size). The test of a top's order left 13 voids' barriers unchanged, 12 of them in metallic glasses. Three more, in trial cells of nitrides, gave no comparison, as the repeat found a lower start. No larger cell was tried.", "the_host": {"cells": "3 periodic cells with no surface, chosen from four or five for a low energy and no strong Bragg peak, though so small a cell can be partly ordered or demixed. Learned potentials quenched them from the melt (NEP89, under 1 GPa, at about 40 and 100 K/ps; PET-MAD-S 1.6 at about 70 K/ps). The learned PET-MAD-S 1.6 annealed each briefly and kept whichever of 630 or more local disturbances, swaps of unlike atoms among them, lowered it, and r²SCAN relaxed it to about zero stress. Such a glass can still settle further, and a deposited film can be more porous, less pure or crystalline.", "atoms_in_a_cell": {"Ir": 45, "Ta": 55}, "in_r²SCAN_without_spin": {"density_g_cm3": 18.39, "one_cell's_rough_bulk_modulus_GPa": 260, "states_at_the_Fermi_level_per_eV_and_atom": 0.63, "mean_Bader_charges_e": {"Ir": -1.43, "Ta": 1.17}}}, "over_the_voids": {"solution_energy_eV": {"count": 6, "mean": {"r²SCAN": 1.1, "PBEsol": 0.81, "RPBE": 1.02}, "r²SCAN's_range": [-0.07, 2.39], "r²SCAN's_standard_error": 0.36, "methods'_agreement_beyond_0.05_eV": {"on_each_member's_sign": {"agree": 5, "disagree": 0, "too_close_to_tell": 1}, "on_each_pair's_order": {"agree": 14, "disagree": 0, "too_close_to_tell": 1}}}, "barrier_eV": {"count": 6, "mean": {"r²SCAN": 2.63, "PBEsol": 2.61, "RPBE": 2.48}, "r²SCAN's_range": [1.85, 3.69], "r²SCAN's_standard_error": 0.31, "methods'_agreement_beyond_0.05_eV": {"on_each_member's_sign": {"agree": 6, "disagree": 0}, "on_each_pair's_order": {"agree": 13, "disagree": 1, "too_close_to_tell": 1}}}, "top_over_the_element_eV": {"count": 6, "mean": {"r²SCAN": 3.73, "PBEsol": 3.42, "RPBE": 3.5}, "r²SCAN's_range": [3.06, 4.24], "r²SCAN's_standard_error": 0.19, "methods'_agreement_beyond_0.05_eV": {"on_each_member's_sign": {"agree": 6, "disagree": 0}, "on_each_pair's_order": {"agree": 13, "disagree": 0, "too_close_to_tell": 2}}}}, "voids": [{"cell": 1, "took_the_site_of_a_host_atom": "Ta", "solution_energy_eV": {"r²SCAN": 1.1, "PBEsol": 0.8, "RPBE": 1.08}, "barrier_eV": {"r²SCAN": 2.99, "PBEsol": 3.14, "RPBE": 2.83}, "top_over_the_element_eV": {"r²SCAN": 4.09, "PBEsol": 3.94, "RPBE": 3.91}, "end_over_start_eV": {"r²SCAN": 2.67, "PBEsol": 2.96, "RPBE": 2.59}, "log10_of_the_hop's_rate_per_s": {"100 °C": {"r²SCAN": -27.4, "PBEsol": -29.5, "RPBE": -25.3, "spread": 4.2}, "400 °C": {"r²SCAN": -9.2, "PBEsol": -10.4, "RPBE": -8.0, "spread": 2.4}}, "in_r²SCAN": {"start's_distance_from_the_void_Å": 2.0, "at_the_start": {"neighbours": {"Ir": {"count": 5, "shortest_Å": 2.86, "mean_Å": 3.0}, "Ta": {"count": 10, "shortest_Å": 3.06, "mean_Å": 3.37}}, "charge_e": 1.61, "volume_Å³": 14.2, "moment_μB": 0.0, "atoms_near": "Ir -0.40 1.22 -2.55; Ir -2.41 -0.70 1.48; Ir 2.26 -1.82 0.71; Ir -0.56 -2.67 1.29; Ta 2.79 0.68 -1.05; Ta -3.00 0.73 -0.67; Ta -2.14 -2.14 -1.05; Ta 1.07 2.78 1.20; Ir -2.01 2.05 1.46; Ta 1.88 -0.10 2.63; Ta 0.66 -2.99 -1.14; Ta -1.19 2.98 -0.75"}, "host_atoms_displaced_over_1_Å_at_the_start": {"Ta": 2}, "rise_in_the_cell's_pressure_on_insertion_GPa": 3.28, "estimated_change_at_a_relaxed_volume_eV": {"solution_energy": -0.22, "barrier": -0.2}, "at_the_top": {"neighbours": {"Ir": {"count": 6, "shortest_Å": 2.63, "mean_Å": 3.02}, "Ta": {"count": 8, "shortest_Å": 2.86, "mean_Å": 3.18}}, "charge_e": 1.4, "volume_Å³": 13.5, "moment_μB": 0.0, "atoms_near": "Ir -1.83 -1.85 0.33; Ir 0.96 0.55 2.46; Ta -0.60 1.89 -2.06; Ir -2.70 0.96 0.15; Ta 2.46 1.48 -0.20; Ta 1.97 -1.30 -1.79; Ta -2.33 -0.50 -1.99; Ta 2.59 -1.32 1.34; Ir 0.54 -3.16 -0.09; Ta -1.85 -0.01 2.63; Ta 0.14 -1.99 2.54; Ir 0.04 -0.46 -3.23; Ir -1.02 2.55 2.11"}, "moving_most_across_the_top": "Ir, 5.6 Å from the guest", "at_the_end": {"neighbours": {"Ir": {"count": 8, "shortest_Å": 2.68, "mean_Å": 3.13}, "Ta": {"count": 8, "shortest_Å": 2.84, "mean_Å": 3.24}}, "charge_e": 1.5, "volume_Å³": 13.4, "moment_μB": 0.0}, "jump_Å": 2.08, "neighbours_left_behind": 4, "other_atoms_that_moved_over_1_Å": ["Ir 1.6", "Ir 1.5", "Ta 1.5", "Ir 1.4"], "band": [[0.0, 0.0], [0.3, 0.06], [0.5, 0.41], [0.6, 1.17], [1.1, 2.16], [1.5, 2.78], [1.8, 2.92], [1.8, 2.99], [1.9, 2.9], [2.0, 2.79], [2.1, 2.71]], "moved_with_spin": false, "rise_in_the_cell's_pressure_from_start_to_top_GPa": 1.28}}, {"cell": 1, "took_the_site_of_a_host_atom": "Ta", "solution_energy_eV": {"r²SCAN": 2.39, "PBEsol": 2.19, "RPBE": 2.31}, "barrier_eV": {"r²SCAN": 1.85, "PBEsol": 1.83, "RPBE": 1.78}, "top_over_the_element_eV": {"r²SCAN": 4.24, "PBEsol": 4.02, "RPBE": 4.09}, "end_over_start_eV": {"r²SCAN": 1.26, "PBEsol": 1.25, "RPBE": 1.27}, "log10_of_the_hop's_rate_per_s": {"100 °C": {"r²SCAN": -12.1, "PBEsol": -11.8, "RPBE": -11.1, "spread": 1.0}, "400 °C": {"r²SCAN": -0.7, "PBEsol": -0.6, "RPBE": -0.2, "spread": 0.5}}, "in_r²SCAN": {"start's_distance_from_the_void_Å": 3.1, "at_the_start": {"neighbours": {"Ir": {"count": 4, "shortest_Å": 2.59, "mean_Å": 2.91}, "Ta": {"count": 10, "shortest_Å": 2.85, "mean_Å": 3.2}}, "charge_e": 1.38, "volume_Å³": 13.5, "moment_μB": 0.0, "atoms_near": "Ir -1.78 1.86 -0.31; Ir 2.15 -1.73 -0.61; Ta 2.61 1.04 -0.50; Ir -0.20 -0.84 2.77; Ta -2.47 -0.37 1.51; Ta -1.67 -0.10 -2.46; Ta 2.21 0.06 2.08; Ta -0.20 -2.57 -1.73; Ta 1.46 -0.35 -2.76; Ta 0.70 -2.81 1.32; Ta 0.23 3.27 0.36; Ir -1.24 2.02 2.35; Ta 0.23 2.28 -2.56"}, "host_atoms_displaced_over_1_Å_at_the_start": {"Ir": 2, "Ta": 2}, "rise_in_the_cell's_pressure_on_insertion_GPa": 3.52, "estimated_change_at_a_relaxed_volume_eV": {"solution_energy": -0.26, "barrier": -0.08}, "at_the_top": {"neighbours": {"Ir": {"count": 8, "shortest_Å": 2.77, "mean_Å": 3.31}, "Ta": {"count": 8, "shortest_Å": 2.61, "mean_Å": 3.04}}, "charge_e": 1.22, "volume_Å³": 13.8, "moment_μB": 0.0, "atoms_near": "Ta -0.38 1.11 2.34; Ta -0.78 -2.53 0.09; Ir 0.73 2.67 0.04; Ta 0.98 0.95 -2.44; Ir -0.26 -1.55 -2.58; Ta -3.02 -0.09 0.14; Ta 2.79 1.19 -0.24; Ta 2.16 -1.60 -1.46; Ir -1.94 -1.37 2.22; Ir -1.95 2.47 0.98; Ir -1.22 2.72 -1.73; Ta -1.96 0.48 -2.82; Ir 0.61 -2.22 2.62; Ir 2.06 0.28 2.83"}, "moving_most_across_the_top": "the guest", "at_the_end": {"neighbours": {"Ir": {"count": 6, "shortest_Å": 2.86, "mean_Å": 3.01}, "Ta": {"count": 8, "shortest_Å": 2.72, "mean_Å": 3.05}}, "charge_e": 1.2, "volume_Å³": 13.2, "moment_μB": 0.0}, "jump_Å": 3.44, "neighbours_left_behind": 8, "other_atoms_that_moved_over_1_Å": ["Ta 2.7", "Ir 1.6", "Ta 1.2"], "band": [[0.0, 0.0], [0.2, 0.23], [0.6, 0.8], [1.0, 0.87], [1.2, 0.77], [1.2, 0.88], [1.8, 1.65], [2.2, 1.87], [2.5, 1.89], [3.0, 1.79], [3.4, 1.42]], "other_bands'_tops_eV": ["2.27 (unfinished)", "5.16 (unfinished)"], "moved_with_spin": false, "rise_in_the_cell's_pressure_from_start_to_top_GPa": 0.55}}, {"cell": 2, "solution_energy_eV": {"r²SCAN": 1.61, "PBEsol": 1.41, "RPBE": 1.5}, "barrier_eV": {"r²SCAN": 1.86, "PBEsol": 1.79, "RPBE": 1.71}, "top_over_the_element_eV": {"r²SCAN": 3.47, "PBEsol": 3.2, "RPBE": 3.21}, "end_over_start_eV": {"r²SCAN": 1.59, "PBEsol": 1.43, "RPBE": 1.43}, "log10_of_the_hop's_rate_per_s": {"100 °C": {"r²SCAN": -12.2, "PBEsol": -11.3, "RPBE": -10.2, "spread": 2.0}, "400 °C": {"r²SCAN": -0.8, "PBEsol": -0.3, "RPBE": 0.4, "spread": 1.2}}, "in_r²SCAN": {"start's_distance_from_the_void_Å": 0.6, "at_the_start": {"neighbours": {"Ir": {"count": 7, "shortest_Å": 2.66, "mean_Å": 3.0}, "Ta": {"count": 7, "shortest_Å": 2.68, "mean_Å": 3.14}}, "charge_e": 1.38, "volume_Å³": 12.9, "moment_μB": 0.0, "atoms_near": "Ir 2.50 0.06 0.91; Ta -0.77 0.05 -2.57; Ir 1.13 2.46 0.11; Ir -2.03 -1.88 0.15; Ta 0.89 -2.46 1.04; Ir -0.68 -1.12 2.58; Ta -2.37 0.73 1.65; Ir -2.78 0.72 -0.89; Ta 2.32 0.91 -1.78; Ir -0.43 -2.80 -1.69; Ta 0.71 1.30 2.95; Ta -1.27 2.99 -0.69"}, "host_atoms_displaced_over_1_Å_at_the_start": {"Ir": 1}, "rise_in_the_cell's_pressure_on_insertion_GPa": 4.02, "estimated_change_at_a_relaxed_volume_eV": {"solution_energy": -0.3, "barrier": -0.09}, "at_the_top": {"neighbours": {"Ir": {"count": 7, "shortest_Å": 2.62, "mean_Å": 3.01}, "Ta": {"count": 8, "shortest_Å": 2.85, "mean_Å": 3.39}}, "charge_e": 1.49, "volume_Å³": 13.6, "moment_μB": 0.0, "atoms_near": "Ir 1.82 1.07 1.56; Ir -1.22 -0.86 -2.30; Ir -2.76 0.26 -0.38; Ta -1.92 -1.40 1.56; Ir -1.07 2.14 -1.63; Ta 2.83 -0.36 -0.55; Ta 0.14 3.01 0.57; Ta 0.66 -3.00 -0.70; Ir 1.34 -1.38 -2.61; Ir 0.59 -2.67 1.80; Ta 1.18 1.38 -2.99; Ir -2.57 1.33 2.01"}, "moving_most_across_the_top": "Ta, 2.9 Å from the guest", "at_the_end": {"neighbours": {"Ir": {"count": 7, "shortest_Å": 2.62, "mean_Å": 3.03}, "Ta": {"count": 8, "shortest_Å": 2.91, "mean_Å": 3.36}}, "charge_e": 1.52, "volume_Å³": 13.7, "moment_μB": 0.0}, "jump_Å": 2.78, "neighbours_left_behind": 7, "other_atoms_that_moved_over_1_Å": ["Ir 1.9", "Ta 1.5", "Ir 1.4", "Ta 1.2", "Ta 1.2", "Ir 1.0", "Ta 1.0"], "band": [[0.0, 0.0], [0.3, 0.13], [0.5, 0.88], [0.8, 0.51], [1.0, 0.89], [1.8, 1.74], [2.2, 1.67], [2.4, 1.72], [2.5, 1.86], [2.7, 1.71], [2.8, 1.55]], "other_bands'_tops_eV": ["2.62 (unfinished)", "3.33 (unfinished)", "3.58 (unfinished)"], "moved_with_spin": false, "rise_in_the_cell's_pressure_from_start_to_top_GPa": 0.55}}, {"cell": 2, "took_the_site_of_a_host_atom": "Ta", "solution_energy_eV": {"r²SCAN": 1.21, "PBEsol": 0.84, "RPBE": 1.04}, "barrier_eV": {"r²SCAN": 2.29, "PBEsol": 2.24, "RPBE": 2.2}, "top_over_the_element_eV": {"r²SCAN": 3.5, "PBEsol": 3.08, "RPBE": 3.24}, "end_over_start_eV": {"r²SCAN": 2.07, "PBEsol": 2.12, "RPBE": 2.02}, "log10_of_the_hop's_rate_per_s": {"100 °C": {"r²SCAN": -18.1, "PBEsol": -17.3, "RPBE": -16.8, "spread": 1.3}, "400 °C": {"r²SCAN": -4.0, "PBEsol": -3.6, "RPBE": -3.3, "spread": 0.7}}, "in_r²SCAN": {"start's_distance_from_the_void_Å": 2.1, "at_the_start": {"neighbours": {"Ir": {"count": 8, "shortest_Å": 2.68, "mean_Å": 3.11}, "Ta": {"count": 7, "shortest_Å": 2.98, "mean_Å": 3.28}}, "charge_e": 1.56, "volume_Å³": 13.3, "moment_μB": 0.0, "atoms_near": "Ir -1.29 -2.21 -0.79; Ir -0.16 -0.18 2.79; Ir 0.32 1.59 -2.33; Ir 1.87 -2.24 -0.34; Ta -2.68 0.64 -1.14; Ta 2.29 -0.81 1.81; Ir -0.78 2.91 -0.33; Ta 1.94 2.35 0.14; Ir -2.62 -0.59 1.59; Ta 2.92 0.11 -1.34; Ta -2.05 2.10 1.85"}, "host_atoms_displaced_over_1_Å_at_the_start": {"Ta": 2}, "rise_in_the_cell's_pressure_on_insertion_GPa": 3.5, "estimated_change_at_a_relaxed_volume_eV": {"solution_energy": -0.22, "barrier": -0.1}, "at_the_top": {"neighbours": {"Ir": {"count": 5, "shortest_Å": 2.58, "mean_Å": 2.91}, "Ta": {"count": 10, "shortest_Å": 2.92, "mean_Å": 3.47}}, "charge_e": 1.61, "volume_Å³": 13.9, "moment_μB": 0.0, "atoms_near": "Ir -2.01 -0.65 1.47; Ir 0.28 -0.97 -2.56; Ir 2.75 -0.80 0.52; Ta 2.40 1.65 -0.28; Ir -0.27 2.79 -1.09; Ta -1.76 1.28 -2.35; Ta 1.60 0.65 2.71; Ir -0.82 1.88 2.58; Ta -1.11 -3.29 -0.31; Ta -0.47 -2.58 2.33; Ta 2.24 -2.38 -1.50"}, "moving_most_across_the_top": "Ir, 2.6 Å from the guest", "at_the_end": {"neighbours": {"Ir": {"count": 7, "shortest_Å": 2.65, "mean_Å": 3.04}, "Ta": {"count": 10, "shortest_Å": 3.02, "mean_Å": 3.45}}, "charge_e": 1.66, "volume_Å³": 13.5, "moment_μB": 0.0}, "jump_Å": 2.37, "neighbours_left_behind": 5, "other_atoms_that_moved_over_1_Å": ["Ir 2.2", "Ir 1.8", "Ir 1.3", "Ta 1.3", "Ta 1.1", "Ir 1.0", "Ir 1.0"], "band": [[0.0, 0.0], [0.1, 0.14], [0.5, 0.36], [0.9, 0.9], [0.9, 1.19], [1.3, 1.38], [1.7, 1.69], [1.9, 2.23], [2.1, 2.19], [2.2, 2.18], [2.4, 2.11]], "moved_with_spin": false, "rise_in_the_cell's_pressure_from_start_to_top_GPa": 0.66}}, {"cell": 3, "took_the_site_of_a_host_atom": "Ta", "doubts": ["Some of these results are doubtful; see the notes after them."], "solution_energy_eV": {"r²SCAN": 0.37, "PBEsol": -0.03, "RPBE": 0.29}, "barrier_eV": {"r²SCAN": 3.69, "PBEsol": 3.64, "RPBE": 3.46}, "top_over_the_element_eV": {"r²SCAN": 4.05, "PBEsol": 3.61, "RPBE": 3.75}, "end_over_start_eV": {"r²SCAN": 0.23, "PBEsol": 0.21, "RPBE": 0.2}, "log10_of_the_hop's_rate_per_s": {"100 °C": {"r²SCAN": -36.9, "PBEsol": -36.2, "RPBE": -33.8, "spread": 3.1}, "400 °C": {"r²SCAN": -14.5, "PBEsol": -14.1, "RPBE": -12.8, "spread": 1.7}}, "in_r²SCAN": {"start's_distance_from_the_void_Å": 2.9, "at_the_start": {"neighbours": {"Ir": {"count": 10, "shortest_Å": 2.94, "mean_Å": 3.22}, "Ta": {"count": 7, "shortest_Å": 3.27, "mean_Å": 3.54}}, "charge_e": 1.8, "volume_Å³": 14.7, "moment_μB": 0.0, "atoms_near": "Ir 0.71 2.85 -0.06; Ir 1.94 1.31 1.87; Ir -1.05 -1.80 2.16; Ir 1.40 -2.69 0.68; Ir 1.70 -0.51 -2.58; Ir -1.52 -2.77 -0.26; Ir -0.51 0.60 3.16; Ta 0.53 -2.60 -1.91; Ir -2.79 0.39 1.78; Ta -3.36 -0.95 -0.27; Ta -1.43 2.62 1.85; Ta 1.58 2.13 -2.33; Ir -2.84 0.76 -2.06"}, "host_atoms_displaced_over_1_Å_at_the_start": {"Ir": 6, "Ta": 6}, "rise_in_the_cell's_pressure_on_insertion_GPa": 3.34, "estimated_change_at_a_relaxed_volume_eV": {"solution_energy": -0.22, "barrier": -0.06}, "at_the_top": {"neighbours": {"Ir": {"count": 8, "shortest_Å": 2.63, "mean_Å": 3.01}, "Ta": {"count": 6, "shortest_Å": 2.82, "mean_Å": 3.28}}, "charge_e": 1.52, "volume_Å³": 13.2, "moment_μB": 0.0, "atoms_near": "Ir 1.61 1.23 -1.68; Ir 0.23 2.01 1.81; Ir -0.38 -2.69 0.21; Ta -2.68 -0.12 -0.85; Ir 2.42 -0.97 1.22; Ta -0.15 -1.00 2.85; Ir -0.89 2.92 -0.47; Ir -0.05 -0.39 -3.21; Ta 2.15 -1.69 -1.84; Ta 2.67 1.67 1.07; Ir -2.24 0.81 2.37; Ir -2.58 -1.66 1.59"}, "moving_most_across_the_top": "Ir, 7.0 Å from the guest", "at_the_end": {"neighbours": {"Ir": {"count": 6, "shortest_Å": 2.72, "mean_Å": 2.91}, "Ta": {"count": 9, "shortest_Å": 3.07, "mean_Å": 3.48}}, "charge_e": 1.61, "volume_Å³": 13.6, "moment_μB": 0.0}, "jump_Å": 2.07, "neighbours_left_behind": 7, "other_atoms_that_moved_over_1_Å": ["Ta 3.8", "Ir 2.0", "Ir 1.9", "Ta 1.7", "Ta 1.7", "Ta 1.7", "Ir 1.6", "Ir 1.6", "Ta 1.1", "Ir 1.0"], "band": [[0.0, 0.0], [0.3, 1.12], [0.8, 3.1], [1.5, 3.26], [1.7, 2.55], [1.8, 1.16], [1.7, 2.7], [1.8, 3.49], [1.8, 3.67], [1.6, 2.98], [1.5, 1.21], [2.2, 1.73], [2.1, 0.14]], "other_bands'_tops_eV": ["6.52", "8.72 (unfinished)"], "moved_with_spin": false, "rise_in_the_cell's_pressure_from_start_to_top_GPa": 0.4}, "notes_on_the_results": {"doubts": ["The motion across the top is chiefly that of other atoms, so the barrier of the hopping atom's own step may differ."]}}, {"cell": 3, "took_the_site_of_a_host_atom": "Ta", "solution_energy_eV": {"r²SCAN": -0.07, "PBEsol": -0.36, "RPBE": -0.1}, "barrier_eV": {"r²SCAN": 3.13, "PBEsol": 3.03, "RPBE": 2.88}, "top_over_the_element_eV": {"r²SCAN": 3.06, "PBEsol": 2.67, "RPBE": 2.78}, "end_over_start_eV": {"r²SCAN": 2.36, "PBEsol": 2.14, "RPBE": 2.2}, "log10_of_the_hop's_rate_per_s": {"100 °C": {"r²SCAN": -29.4, "PBEsol": -28.0, "RPBE": -26.0, "spread": 3.4}, "400 °C": {"r²SCAN": -10.3, "PBEsol": -9.5, "RPBE": -8.4, "spread": 1.9}}, "in_r²SCAN": {"start's_distance_from_the_void_Å": 2.3, "at_the_start": {"neighbours": {"Ir": {"count": 7, "shortest_Å": 2.92, "mean_Å": 3.14}, "Ta": {"count": 10, "shortest_Å": 3.13, "mean_Å": 3.44}}, "charge_e": 1.69, "volume_Å³": 14.2, "moment_μB": 0.0, "atoms_near": "Ir -0.76 -2.57 1.16; Ir -0.14 2.85 -0.65; Ir 0.52 -2.53 -1.40; Ir 2.52 1.43 -0.60; Ir -2.28 0.46 -1.97; Ta -3.05 -0.38 0.59; Ta 2.31 -0.78 -2.06; Ta -1.39 2.13 1.93; Ta -1.47 -0.71 2.91; Ta 1.58 2.54 1.50; Ta 2.78 -0.13 1.97; Ta -2.19 -2.60 -0.91; Ir 0.68 0.79 3.39"}, "host_atoms_displaced_over_1_Å_at_the_start": {"Ir": 3, "Ta": 3}, "rise_in_the_cell's_pressure_on_insertion_GPa": 3.33, "estimated_change_at_a_relaxed_volume_eV": {"solution_energy": -0.22, "barrier": -0.23}, "at_the_top": {"neighbours": {"Ir": {"count": 6, "shortest_Å": 2.81, "mean_Å": 3.18}, "Ta": {"count": 10, "shortest_Å": 2.98, "mean_Å": 3.34}}, "charge_e": 1.62, "volume_Å³": 14.5, "moment_μB": 0.0, "atoms_near": "Ir -1.91 2.02 -0.43; Ta 2.89 0.51 -0.51; Ir -0.47 -1.38 2.65; Ta -2.16 -2.02 0.87; Ir 2.07 -1.90 -1.39; Ta -1.03 1.25 -2.75; Ta 1.71 0.85 2.58; Ir -2.05 -1.46 -2.07; Ta -2.69 0.68 1.85; Ta 0.28 -1.37 -3.04; Ir 1.71 0.84 -2.79; Ta 2.25 -1.81 1.90; Ta -0.45 -3.32 -0.94; Ir 2.16 2.63 0.81; Ta 0.84 3.17 -1.37"}, "moving_most_across_the_top": "Ir, 7.5 Å from the guest", "at_the_end": {"neighbours": {"Ir": {"count": 6, "shortest_Å": 2.8, "mean_Å": 3.1}, "Ta": {"count": 10, "shortest_Å": 2.93, "mean_Å": 3.31}}, "charge_e": 1.54, "volume_Å³": 13.6, "moment_μB": 0.0}, "jump_Å": 2.48, "neighbours_left_behind": 9, "other_atoms_that_moved_over_1_Å": ["Ir 2.4", "Ta 2.3", "Ta 1.9", "Ir 1.6", "Ta 1.4", "Ir 1.3", "Ta 1.2", "Ta 1.1", "Ir 1.1"], "band": [[0.0, 0.0], [0.5, 0.45], [0.9, 1.27], [1.4, 2.85], [1.8, 2.55], [2.0, 3.15], [2.1, 2.72], [2.3, 2.25], [2.5, 2.15], [2.5, 2.51], [2.5, 2.31]], "band's_warnings": ["neb_end_point"], "moved_with_spin": false, "rise_in_the_cell's_pressure_from_start_to_top_GPa": 1.43}}], "run_times": ["a search for paths on the learned potential PET-MAD-S 1.6 (101 atoms): 4,908 s on 16 vCPUs (AMD EPYC).", "r²SCAN relaxations and elastic bands in our DFT code, for a guest in a void, 11 runs (100 to 101 atoms): 29 to 289 s each on one H100.", "searches for saddles and their ends with a learned potential, and not DFT, 6 runs (101 atoms): 3 to 20 s each on one shared H100.", "searches for lower electronic states, and single points in r²SCAN, PBEsol and RPBE, in our DFT code, 7 runs (100 to 101 atoms): 60 to 190 s each on one H100.", "a search for paths on the learned potential PET-MAD-S 1.6 (101 atoms): 848 s on 4 vCPUs (AMD EPYC).", "r²SCAN relaxation of an element's crystal in our DFT code (2 atoms): 60 s on 8 vCPUs (AMD EPYC 9755).", "PBEsol relaxation of an element's crystal in our DFT code (2 atoms): 17 s on 8 vCPUs (AMD EPYC 9755).", "RPBE relaxation of an element's crystal in our DFT code (2 atoms): 14 s on 8 vCPUs (AMD EPYC 9755).", "searches for lower electronic states, and single points in r²SCAN, PBEsol and RPBE, in our DFT code, 2 runs (100 atoms): 58 to 59 s each on one H200."]}